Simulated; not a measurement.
{"formula": "NdSmGeBr2", "space_group": "P3m1", "property": "refractive index and optical absorption", "method": {"name": "r²SCAN+rVV10 by independent particles, moved to HSE06's gap, without excitons, local fields, phonons or spin–orbit coupling", "program": "our DFT code", "known_error": "We have no test with 4f electrons held in the core, and in our tests on 54 other crystals with direct gaps over 1.2 eV, it missed the refractive index measured below the gap by 3% on average."}, "notes": ["Local fields would lower the index and the absorption most for light polarised perpendicular to its layers. In our tests on four layered semiconductors, that index less the one within the layers was 0.2 to 0.6 too high, so a large birefringence may be half the real one, and a small one many times too small or of the wrong sign. The 4f electrons of Nd and Sm are held in the core, so every transition from or to them is missing, and the real crystal can absorb light below these onsets.", "The onsets share the error of HSE06's gap. In our tests on six semiconductors with 4f electrons in the core, HSE06's gap was narrower than the measured one, mostly an edge of absorption, by 0.35 eV on average and by up to 0.6.", "The remaining notes are on the crystal's structure and ground state.", "Nd and Sm are calculated as trivalent, with their 4f electrons held in the core, so those moments and levels are left out. Their PAW files are pslibrary's, regenerated with an added f projector that was set by agreement with VASP."], "caution": "Some of these results are doubtful; see the notes after them.", "structure": {"cell": {"a": 4.24, "c": 9.884}, "sites": [["Nd", "1a", 0, 0, 0], ["Sm", "1b", "1/3", "2/3", 0.3339], ["Ge", "1c", "2/3", "1/3", 0.1692], ["Br", "1a", 0, 0, 0.5098], ["Br", "1b", "1/3", "2/3", 0.8184]], "relaxed_in": "r²SCAN+rVV10", "starting_structure": "a calculated one from the Open Quantum Materials Database"}, "values": {"refractive_index_at_long_wavelengths": 3.55, "electronic_permittivity": 12.9, "refractive_index_at_589_nm": 2.29, "refractive_index_at_589_nm_by_polarisation": {"across c": 1.79, "along c": 3.28}, "birefringence_at_long_wavelengths": 1.191, "birefringence_at_589_nm": 1.497, "abbe_number": null, "onset_of_direct_absorption_at_1_per_μm_eV": 0.75, "onset_above_band_gap_eV": 0.34, "onset_of_direct_absorption_at_10_per_μm_eV": 0.83, "direct_absorption_at_589_nm_per_μm": 33, "efficiency_of_an_ideal_solar_cell_0.5_μm_thick_by_direct_absorption_percent": 8.6}, "ground_state": {"method": "r²SCAN+rVV10", "program": "our DFT code", "energy_above_hull_meV_per_atom": 1, "magnetic_order_without_4f_moments": "none"}, "notes_on_the_results": {"notes": ["Every transition is moved up by 0.22 eV, which makes the least direct gap 0.75 eV, as in HSE06. The band gap in HSE06 is 0.41 eV, and without phonons nothing is absorbed between the two.", "The transition across r²SCAN+rVV10's least direct gap, at M, is allowed: its Kane energy 2|p|²/m is 1.38 eV, as a mean over polarisations (2.1 across c and 0.00 along c).", "Some polarisation reaches 1 per μm at 0.75 eV, and at 1.26 eV all of them do, a spread of 0.51 eV. By axis, it is first reached at 0.75 eV across c and 1.26 eV along c.", "Up to 8 eV, the mean ε₂, smoothed by 0.1 eV, has peaks of 15 at 1.0 eV, 7.3 at 4.9 eV and 8.3 at 6.9 eV.", "Light of 589 nm lies above the direct gap, so the index there is the real part of a complex one, which we haven't tested and which can change fast with the wavelength. The mean index doesn't rise from 656 nm to 486, where it is 2.69 and 1.94, so it has no Abbe number.", "The mean indices, the absorption, its onsets and the efficiency are from n and k averaged over the three principal polarisations, whose permittivities are the eigenvalues of the complex tensor. The electronic permittivity is the mean of those eigenvalues in the static limit, and so needn't be the mean index squared. At 589 nm the three polarisations have indices of 1.79, 1.79 and 3.28, and coefficients 4πk/λ of 42, 42 and 13 per μm. Where the polarisations differ much, a real film or powder can be far from their mean, depending on its grains' size and orientation. Strong transitions at lower photon energies push at least one polarisation's ε₁ near or below zero there. Local fields and those transitions' lifetimes would move and weaken that resonance, so the values at this wavelength are only rough.", "Sunlight (AM1.5G) offers 66.9 mA/cm² above the band gap of 0.41 eV, of which a film 500 nm thick on a mirror, with no reflection at its front, absorbs 57.9 by direct transitions. With only the radiative loss of a perfect absorber with that gap, a film's efficiency would be 8.6%.", "Where absorption is strong near so narrow a direct gap, a small error in that gap changes the index greatly, even at long wavelengths. So the index, the permittivity and any birefringence may be far off.", "The remaining notes are on the crystal's structure and ground state.", "Sm's empty 4f level may really lie below the conduction band, and narrow the gap. Sm is really divalent in salts such as its diiodide, but is held trivalent here. So this crystal may really lie above a mixture that holds Sm²⁺. Nd is really divalent in salts such as its diiodide, but is held trivalent here. So this crystal may really lie above a mixture that holds Nd²⁺.", "In r²SCAN+rVV10, a gap as narrow as this crystal's is often half the real one, or less."]}, "run_times": {"this_property": ["Our DFT code, HSE06 single point with band energies, 2 runs (5 atoms, 144 k-points): 79 s (bands at 2 k-points) and 2.1 min (bands at 6 k-points) on 16 vCPUs (Intel Xeon).", "Our DFT code, r²SCAN+rVV10 single point with independent-particle optics (5 atoms, 243 k-points, 63 bands, k·p interpolation between the k-points): 42 s on 4 vCPUs (Intel Xeon).", "Our DFT code, r²SCAN+rVV10 single point with independent-particle optics (5 atoms, 243 k-points, 1 k-point for the optics, 19 empty bands): 28 s on 4 vCPUs (Intel Xeon).", "Together these used 59 vCPU-minutes."]}}